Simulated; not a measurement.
{"formula": "Li4CrVO6", "space_group": "C2", "property": "band gap", "method": {"name": "HSE06, without phonons or spin–orbit coupling", "program": "dft", "known_error": "In our tests on 44 magnetic insulators of 3d metals, HSE06 missed the measured gap, mostly an edge of absorption, by 0.7 eV on average, and was usually too wide."}, "notes": ["The least direct gap is taken within one spin.", "HSE06's band edges were sought on its k-mesh, at points where the ground state's bands lie at or near their edges, and where its own levels pointed to a narrower gap. So a place that symmetry doesn't fix is usually taken from those bands, and is only rough.", "Coordinates of k are in the reciprocal axes of the conventional cell.", "The remaining notes are on the crystal's structure and ground state.", "r²SCAN+U can choose the wrong magnetic order, or give one to a crystal that really has none."], "caution": "The crystal's structure or ground state is in some doubt; see the notes after the results.", "values": {"band_gap_eV": 2.44, "gap_type": "between opposite spins", "valence_top_at": "near k = (0.17, 1, −0.07)", "conduction_bottom_at": "zone-boundary point k = (0.5, 0.5, −0.5)", "least_direct_gap_eV": 2.49, "least_direct_gap_at": "zone-boundary point k = (0, 1, 0)", "sizes_of_the_largest_moments_within_atomic_spheres_μB": {"Cr": 2.41}}, "structure": {"cell": {"a": 4.977, "b": 8.608, "c": 5.013, "beta": 109.6}, "sites": [["Li", "2a", 0, 0, 0], ["Li", "2a", 0, 0.3198, 0], ["Li", "2a", 0, 0.6551, 0], ["Li", "2b", 0, 0.1584, 0.5], ["Cr", "2b", 0, 0.8256, 0.5], ["V", "2b", 0, 0.4905, 0.5], ["O", "4c", 0.2209, 0.653, 0.7297], ["O", "4c", 0.2357, 0.4848, 0.2754], ["O", "4c", 0.244, 0.341, 0.7269]], "relaxed_in": "r²SCAN+U (U = 1 eV on Cr and 1 eV on V)", "starting_structure": "a calculated one from the Open Quantum Materials Database"}, "ground_state": {"method": "r²SCAN+U", "program": "dft", "energy_above_hull_meV_per_atom": 80, "band_gap_eV": 1.21, "magnetic_order": "ferromagnetic", "kind_of_order_is_decided_in_this_method": false}, "notes_on_the_results": {"notes": ["The valence top is in the majority spin, and the conduction bottom in the other.", "The remaining notes are on the crystal's structure and ground state.", "The magnetic order is undecided, since the lowest states are too close to rank with confidence.", "The gap depends on the order: in r²SCAN+U and on the same k-points, another state, with opposed spins and no net moment, has a gap that is 0.14 eV wider."]}, "run_times": {"this_property": ["HSE06 single point with band energies (12 atoms, 84 k-points, bands at 9 k-points, spin-polarised): 29 s on 16 vCPUs (Intel Xeon)."]}}